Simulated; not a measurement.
{"material": "amorphous Sb₅₃Te₂₆Se₂₁", "family": "infrared chalcogenide glasses", "design": {"base": "Sb", "second": "Te", "second_percent": 26, "third": "Se", "third_percent": 21, "fourth": null, "fourth_percent": 0}, "nominal_atomic_percent": {"Sb": 53.0, "Se": 21.0, "Te": 26.0}, "method": "One cell of this glass, which learned potentials quenched from the melt and DFT then relaxed. One cell's values scatter about the glass's. The melts were cooled under a load, which was chosen to bring six trial glasses near their measured densities. So fast a quench leaves more disorder than a real glass has, and the composition may really crystallise or unmix. The cells were relaxed in r²SCAN+rVV10 at one k-point, without spin, first by VASP and then more tightly by our DFT code, which moved this cell's atoms by up to 0.48 Å. The density, the neighbours, the spectrum and HSE06's levels are our DFT code's, of the cells as it left them. The moduli, the formation energy and any dielectric constant are VASP's, of the cells as VASP had left them. A cell counts as relaxed if no force is over 0.15 eV/Å. A learned potential proposes how the ions follow a strain or a field, and directions in which it slides are pinned. That can leave one cell's modulus a fifth too high. The moduli are Voigt's averages, an upper bound. Neighbours are counted within 0.4 Å of the sum of their covalent radii but not across four-membered rings, and their means are over the atoms. The mean bond length averages each kind of bond's median. The formation energy is from the elements' crystals and molecules, whose runs had their own cutoff and k-meshes, with no correction. The electrons' responses are plain r²SCAN's. The spectrum is our DFT code's, of independent electrons on a 2×2×2 mesh, with the empty bands raised by HSE06's shift. Tauc's line is fitted where α is 100,000 to 400,000 per cm. The index is at 1550 nm, from that spectrum alone. The index leaves out the defects' absorption, below the Tauc gap or under 0.25 eV in r²SCAN. A nearly gapless cell's index can be a fifth from the others'. In plain r²SCAN this cell's gap is 0.57 eV at Γ, but 0.36 eV on the spectrum's mesh, so a gap at Γ overstates its band gap.", "check_against_measurements": {"summary": "Against measurements on chalcogenide films and glasses, this method's mean error, and its root-mean-square error in a change, were: density 3% low and 4% (32 cases, and 1 with no value); Young's modulus 14% low and 20% (32 cases); index 7% high and 11% (18 cases); dielectric constant κ 4% high and 24% (8 cases, and 2 with no value); Tauc gap 22% low and 29% (27 cases). Over amorphous materials of all sorts, they were 1% high and 2% for 50 bond lengths, and 1% high and 13% for 53 coordination numbers. Between like materials the Tauc gap did no better than predicting no change. There were too few cases to judge dielectric constant κ. No formation energy or thermal conductivity was compared. The check didn't have our DFT code's relaxation, spectra and levels, so the errors with those are untested.", "properties": {"density": {"bar": "met", "least_change_taken_as_resolved": "10%"}, "Young's modulus": {"bar": "missed, with an error in a change of 20%, against a bar of 13% and 44% for predicting no change", "least_change_taken_as_resolved": "22%"}, "refractive index": {"bar": "missed, with an error in a change of 11%, against a bar of 3.5% and 22% for predicting no change", "least_change_taken_as_resolved": "13%"}, "mean bond length": {"bar": "missed, with an error in a change of 2.7% among films, against a bar of 2% and 22% for predicting no change", "least_change_taken_as_resolved": "4%"}, "mean coordination number": {"bar": "missed, with an error in a change of 13% (15% among films), against a bar of 10% and 69% for predicting no change", "least_change_taken_as_resolved": "17%"}}, "failed": {"Tauc gap, between like materials": "an error in a change of 29%, against a bar of 9% and 24% for predicting no change"}}, "atoms_in_the_cell": {"Sb": 54, "Se": 21, "Te": 26}, "density_g_per_cm3": 5.747, "youngs_modulus_gpa": null, "mean_coordination": 2.693, "mean_bond_length_angstrom": 2.818, "formation_energy_ev_per_atom": -0.031, "refractive_index": 4.822, "tauc_gap_ev": 0.627, "bulk_modulus_gpa": null, "shear_modulus_gpa": null, "hse06_gap_between_levels_at_gamma_ev": 0.768, "failures": ["It gave no response to a field. The electrons didn't reach self-consistency."], "structure_from_the_learned_potential": {"cubic_cell_side_angstrom": 14.669, "positions_angstrom": {"Sb": [[12.958, 5.192, 10.946], [4.785, 10.981, 9.83], [2.407, 5.39, 13.303], [1.355, 8.911, 2.821], [11.132, 7.533, 10.827], [9.61, 6.79, 8.531], [10.557, 6.383, 5.795], [7.985, 7.734, 5.092], [9.815, 7.107, 13.839], [9.003, 0.265, 4.084], [6.794, 0.767, 13.068], [4.339, 10.255, 13.792], [6.486, 11.4, 12.119], [5.793, 7.725, 13.595], [9.249, 11.403, 1.298], [3.834, 1.526, 0.607], [12.803, 13.232, 13.708], [7.203, 5.452, 9.205], [10.654, 10.391, 12.159], [0.83, 4.829, 8.712], [3.249, 9.791, 6.383], [11.884, 5.138, 13.759], [14.361, 2.536, 11.832], [13.11, 14.633, 2.926], [8.283, 13.686, 10.163], [11.827, 12.106, 8.82], [13.782, 7.019, 0.196], [4.898, 1.147, 6.224], [5.135, 10.381, 2.7], [9.881, 2.953, 11.946], [13.05, 12.028, 1.674], [1.085, 13.898, 6.326], [14.303, 4.468, 4.521], [6.914, 4.46, 0.543], [13.263, 11.094, 11.122], [2.771, 1.101, 9.535], [8.28, 9.239, 7.565], [2.894, 4.414, 2.273], [7.504, 14.178, 7.371], [6.226, 0.922, 2.255], [6.189, 8.357, 9.505], [0.682, 1.48, 14.426], [3.727, 13.474, 14.16], [1.232, 12.323, 1.217], [3.174, 4.661, 6.917], [14.258, 10.478, 5.729], [11.117, 3.913, 1.756], [11.234, 1.154, 7.361], [8.893, 4.057, 5.2], [10.095, 13.4, 6.29], [13.384, 8.684, 9.458], [2.16, 7.432, 9.81], [7.088, 12.097, 4.11], [0.515, 1.665, 7.846]], "Se": [[1.237, 9.764, 0.345], [0.55, 7.074, 12.534], [4.047, 7.585, 7.921], [9.436, 11.24, 9.668], [4.685, 8.524, 4.569], [11.096, 3.809, 9.752], [1.066, 8.373, 6.39], [7.641, 1.873, 10.819], [7.611, 8.836, 11.942], [13.644, 5.516, 6.77], [4.058, 6.429, 11.382], [5.078, 2.751, 13.336], [4.848, 13.908, 11.827], [13.514, 9.213, 3.425], [10.156, 13.877, 2.05], [1.969, 3.443, 11.016], [3.769, 13.979, 7.656], [3.479, 6.564, 0.846], [1.167, 13.486, 13.323], [1.798, 5.939, 4.15], [13.18, 13.515, 5.351]], "Te": [[11.188, 2.301, 4.416], [2.014, 11.48, 4.109], [0.255, 4.189, 0.832], [11.863, 9.468, 7.181], [14.328, 0.196, 10.277], [12.481, 1.258, 14.497], [6.38, 11.563, 6.809], [8.658, 2.245, 0.438], [4.553, 14.029, 3.944], [6.53, 5.511, 6.412], [6.687, 12.828, 0.876], [8.115, 5.169, 12.285], [2.375, 2.419, 5.378], [4.731, 3.069, 8.755], [5.819, 3.804, 3.216], [12.425, 6.13, 3.064], [2.662, 10.283, 11.521], [11.748, 9.26, 0.092], [1.229, 0.527, 2.631], [0.662, 11.961, 8.297], [9.088, 5.977, 1.868], [9.988, 12.995, 13.295], [10.946, 0.032, 10.124], [7.129, 8.797, 1.348], [8.728, 2.539, 7.632], [9.534, 10.383, 4.047]]}}, "structure_relaxed_by_dft": {"cubic_cell_side_angstrom": 14.944, "positions_angstrom": {"Sb": [[12.93, 5.402, 11.261], [4.987, 11.143, 10.324], [2.345, 5.668, 13.091], [1.082, 9.15, 2.744], [11.147, 7.713, 11.015], [9.679, 6.794, 8.768], [10.656, 6.557, 6.044], [8.074, 7.866, 5.371], [10.031, 7.119, 14.255], [9.299, 0.326, 4.321], [6.779, 0.894, 13.145], [4.49, 10.308, 14.23], [6.798, 11.089, 12.593], [5.421, 7.587, 14.426], [9.596, 11.778, 1.54], [4.108, 1.324, 0.698], [13.147, 13.586, 13.878], [7.144, 5.607, 9.389], [10.712, 10.778, 12.141], [0.849, 4.958, 8.71], [3.265, 9.932, 6.374], [12.145, 5.166, 14.063], [14.661, 2.718, 12.106], [13.465, 0.004, 2.944], [8.47, 13.773, 10.451], [12.822, 12.481, 8.915], [14.038, 7.196, 0.019], [5.011, 1.082, 6.37], [5.201, 10.523, 2.844], [9.912, 2.961, 12.163], [13.504, 12.416, 1.559], [0.898, 14.211, 6.289], [14.734, 4.434, 4.51], [7.225, 4.367, 0.822], [13.515, 11.119, 11.373], [2.718, 1.047, 9.545], [8.498, 9.334, 7.83], [2.971, 4.782, 1.959], [7.595, 14.198, 7.692], [6.508, 0.717, 2.3], [6.343, 8.513, 9.7], [0.897, 1.516, 14.512], [3.887, 13.743, 14.076], [1.4, 12.719, 1.207], [3.27, 4.703, 7.074], [14.494, 10.631, 5.701], [11.414, 3.884, 1.95], [11.209, 1.151, 7.776], [9.066, 4.173, 5.367], [10.183, 13.669, 6.582], [13.463, 8.772, 9.66], [2.074, 7.668, 9.506], [7.112, 12.278, 4.275], [0.451, 1.725, 7.874]], "Se": [[1.124, 10.111, 0.336], [0.407, 7.349, 12.624], [4.139, 7.896, 7.901], [9.734, 11.567, 9.776], [4.73, 8.658, 4.64], [11.19, 3.906, 10.054], [1.083, 8.502, 6.321], [7.688, 1.976, 10.972], [7.666, 8.696, 12.074], [14.114, 5.628, 6.706], [3.889, 6.709, 11.192], [5.156, 2.845, 13.811], [4.89, 14.51, 11.796], [13.53, 9.52, 3.521], [10.512, 14.14, 2.307], [1.982, 3.74, 11.305], [3.838, 14.264, 7.896], [3.264, 7.223, 0.991], [1.346, 13.807, 13.428], [1.921, 5.915, 4.054], [13.447, 13.652, 5.377]], "Te": [[11.373, 2.425, 4.571], [1.954, 11.625, 4.003], [0.437, 4.261, 0.609], [12.119, 9.991, 7.465], [14.511, 0.469, 10.388], [13.0, 1.287, 14.866], [6.439, 11.69, 7.01], [8.901, 2.149, 0.512], [4.628, 14.272, 4.053], [6.609, 5.611, 6.596], [6.991, 12.861, 1.041], [8.326, 5.256, 12.64], [2.624, 2.449, 5.478], [4.686, 3.107, 8.953], [5.986, 3.521, 3.273], [12.813, 6.085, 3.221], [2.849, 10.467, 11.931], [12.112, 9.266, 14.758], [1.262, 0.515, 2.726], [0.721, 12.269, 8.393], [9.42, 5.944, 2.081], [10.364, 13.303, 13.59], [10.982, 0.124, 10.419], [7.075, 8.75, 1.522], [8.784, 2.65, 7.718], [9.532, 10.578, 4.143]]}}, "structure_as_vasp_had_left_it": {"cubic_cell_side_angstrom": 14.921, "positions_angstrom": {"Sb": [[12.961, 5.406, 11.238], [4.85, 11.071, 10.178], [2.336, 5.624, 13.304], [1.386, 9.102, 2.752], [11.095, 7.682, 11.015], [9.714, 6.704, 8.729], [10.743, 6.504, 5.943], [8.15, 7.879, 5.285], [10.028, 7.137, 14.178], [9.246, 0.247, 4.239], [6.774, 0.902, 13.108], [4.443, 10.398, 14.184], [6.666, 11.312, 12.445], [5.642, 7.75, 14.019], [9.49, 11.642, 1.474], [4.048, 1.395, 0.641], [13.091, 13.513, 13.884], [7.169, 5.56, 9.361], [10.687, 10.753, 12.089], [0.892, 4.931, 8.875], [3.33, 9.969, 6.434], [12.144, 5.163, 14.051], [14.66, 2.718, 12.038], [13.411, 14.882, 2.927], [8.488, 13.813, 10.431], [12.678, 12.41, 8.837], [14.006, 7.217, 0.079], [4.982, 1.112, 6.365], [5.202, 10.485, 2.841], [9.945, 2.981, 12.145], [13.489, 12.323, 1.586], [0.887, 14.213, 6.277], [14.567, 4.523, 4.71], [7.176, 4.399, 0.741], [13.478, 11.121, 11.312], [2.698, 1.067, 9.574], [8.524, 9.258, 7.818], [2.828, 4.729, 2.14], [7.586, 14.251, 7.68], [6.459, 0.782, 2.254], [6.281, 8.46, 9.65], [0.83, 1.541, 14.511], [3.88, 13.754, 14.045], [1.411, 12.703, 1.212], [3.266, 4.71, 7.124], [14.544, 10.576, 5.675], [11.342, 3.869, 1.898], [11.256, 1.185, 7.702], [9.045, 4.16, 5.318], [10.168, 13.671, 6.564], [13.421, 8.733, 9.638], [2.136, 7.636, 9.682], [7.082, 12.289, 4.271], [0.42, 1.741, 7.898]], "Se": [[1.27, 10.076, 0.341], [0.445, 7.331, 12.704], [4.158, 7.835, 7.975], [9.69, 11.554, 9.731], [4.772, 8.643, 4.696], [11.227, 3.909, 10.016], [1.161, 8.514, 6.455], [7.73, 1.963, 10.936], [7.563, 8.839, 12.259], [14.006, 5.728, 6.894], [3.96, 6.679, 11.416], [5.12, 2.856, 13.694], [4.875, 14.474, 11.741], [13.782, 9.325, 3.461], [10.48, 13.999, 2.258], [2.038, 3.64, 11.25], [3.787, 14.254, 7.838], [3.26, 6.967, 0.795], [1.31, 13.745, 13.465], [1.753, 6.02, 4.149], [13.416, 13.598, 5.346]], "Te": [[11.315, 2.339, 4.496], [2.039, 11.639, 4.098], [0.334, 4.225, 0.711], [12.103, 9.876, 7.387], [14.509, 0.412, 10.39], [12.907, 1.257, 14.816], [6.491, 11.708, 7.032], [8.875, 2.176, 0.421], [4.63, 14.287, 4.017], [6.617, 5.613, 6.558], [6.922, 12.822, 1.028], [8.314, 5.263, 12.574], [2.586, 2.5, 5.469], [4.718, 3.08, 8.951], [5.979, 3.559, 3.227], [12.663, 6.092, 3.26], [2.77, 10.454, 11.894], [12.098, 9.288, 14.717], [1.231, 0.544, 2.72], [0.66, 12.246, 8.347], [9.343, 5.945, 2.024], [10.3, 13.254, 13.573], [11.048, 0.113, 10.353], [7.063, 8.728, 1.479], [8.817, 2.676, 7.711], [9.527, 10.562, 4.155]]}}, "notes_on_the_results": {"why_null": "Values of youngs_modulus_gpa, bulk_modulus_gpa and shear_modulus_gpa that aren't known to be sound are left out."}, "run_times": ["melt and quench on a learned NEP in LAMMPS, and an anneal on PET-MAD-S 1.6, 6 runs (99 to 101 atoms): 640 to 1,276 s each on 4 vCPUs (AMD EPYC, Intel Xeon).", "r²SCAN+rVV10 relaxation in our DFT code, 6 runs (99 to 101 atoms): 117 to 477 s each on 8 vCPUs (AMD EPYC).", "r²SCAN optical spectrum and HSE06 levels in our DFT code, 6 runs (99 to 101 atoms): 128 to 157 s each on 16 vCPUs (AMD EPYC)."]}